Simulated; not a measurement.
{"formula": "Na5TaO5", "space_group": "C2/c", "property": "infrared spectrum", "method": {"name": "r²SCAN, from the harmonic vibrations at Γ and the Born charges", "program": "our DFT code", "known_error": "In our tests of r²SCAN on 200 measured infrared and Raman lines of 41 crystals, half of the frequencies were within 1.6% and nine in ten within 7%, soft ones worst, but no intensity was compared with a measurement."}, "notes": ["By symmetry, the optical modes are 15Ag + 18Bg, seen in Raman spectra alone; and 14Au + 16Bu, seen in infrared spectra alone.", "Only a few kinds of bond are examined in naming a mode's motion, so it may also stretch others.", "The lines are at their harmonic, transverse frequencies. Stability away from Γ wasn't calculated. Intensities are areas, averaged over directions and for a mole of the formula as it's written. A relative one has the largest as 100, and is null where symmetry forbids the line. Brackets give the direction of the field that is absorbed. Only the main shares of the kinetic energy are given.", "The values leave out spin–orbit coupling.", "The remaining notes are on the crystal's structure and ground state.", "In a wide-gap oxide of Ti, V, Nb, Ta, Mo or W, the gap in r²SCAN is typically 0 to 15% below the measured edge of absorption, by our tests."], "caution": "Some of these results are doubtful; see the notes after them.", "values": {"infrared_active_lines": 30, "strongest_line_cm-1": 603, "its_intensity_km_per_mol": 875, "total_intensity_km_per_mol": 4838, "highest_polar_longitudinal_frequency_cm-1": 764, "lines": [{"frequency_cm-1": 82, "symmetry": "Bg", "relative_intensity": null, "raman_active": true, "kinetic_energy": "Ta 57%, O 24%, Na 19%", "motion": "shifts TaO₅ groups"}, {"frequency_cm-1": 88, "symmetry": "Bg", "relative_intensity": null, "raman_active": true, "kinetic_energy": "O 43%, Ta 39%, Na 17%"}, {"frequency_cm-1": 95, "symmetry": "Ag", "relative_intensity": null, "raman_active": true, "kinetic_energy": "Ta 65%, O 21%", "motion": "shifts TaO₅ groups"}, {"frequency_cm-1": 117, "symmetry": "Bg", "relative_intensity": null, "raman_active": true, "kinetic_energy": "Na 43%, Ta 35%, O 22%"}, {"frequency_cm-1": 124, "symmetry": "Au (∥ b)", "relative_intensity": 0, "raman_active": false, "kinetic_energy": "Na 92%"}, {"frequency_cm-1": 124, "symmetry": "Ag", "relative_intensity": null, "raman_active": true, "kinetic_energy": "Na 82%"}, {"frequency_cm-1": 128, "symmetry": "Bu (⊥ b)", "relative_intensity": 0, "raman_active": false, "kinetic_energy": "Na 75%, O 22%"}, {"frequency_cm-1": 132, "symmetry": "Bu (⊥ b)", "relative_intensity": 4, "raman_active": false, "kinetic_energy": "Na 52%, O 46%"}, {"frequency_cm-1": 144, "symmetry": "Ag", "relative_intensity": null, "raman_active": true, "kinetic_energy": "Na 84%, O 16%"}, {"frequency_cm-1": 150, "symmetry": "Bu (⊥ b)", "relative_intensity": 6, "raman_active": false, "kinetic_energy": "Na 78%, Ta 16%"}, {"frequency_cm-1": 153, "symmetry": "Bg", "relative_intensity": null, "raman_active": true, "kinetic_energy": "Na 78%"}, {"frequency_cm-1": 155, "symmetry": "Au (∥ b)", "relative_intensity": 8, "raman_active": false, "kinetic_energy": "Na 77%, O 22%"}, {"frequency_cm-1": 167, "symmetry": "Au (∥ b)", "relative_intensity": 7, "raman_active": false, "kinetic_energy": "Na 84%"}, {"frequency_cm-1": 174, "symmetry": "Bg", "relative_intensity": null, "raman_active": true, "kinetic_energy": "Na 88%"}, {"frequency_cm-1": 180, "symmetry": "Ag", "relative_intensity": null, "raman_active": true, "kinetic_energy": "Na 89%"}, {"frequency_cm-1": 188, "symmetry": "Bu (⊥ b)", "relative_intensity": 5, "raman_active": false, "kinetic_energy": "Na 73%, Ta 20%"}, {"frequency_cm-1": 192, "symmetry": "Ag", "relative_intensity": null, "raman_active": true, "kinetic_energy": "Na 81%, O 19%"}, {"frequency_cm-1": 193, "symmetry": "Au (∥ b)", "relative_intensity": 2, "raman_active": false, "kinetic_energy": "Na 88%"}, {"frequency_cm-1": 203, "symmetry": "Bg", "relative_intensity": null, "raman_active": true, "kinetic_energy": "Na 67%, O 26%"}, {"frequency_cm-1": 214, "symmetry": "Bu (⊥ b)", "relative_intensity": 2, "raman_active": false, "kinetic_energy": "Na 52%, O 47%"}, {"frequency_cm-1": 214, "symmetry": "Au (∥ b)", "relative_intensity": 0, "raman_active": false, "kinetic_energy": "Na 64%, O 35%"}, {"frequency_cm-1": 218, "symmetry": "Ag", "relative_intensity": null, "raman_active": true, "kinetic_energy": "Na 86%"}, {"frequency_cm-1": 220, "symmetry": "Bg", "relative_intensity": null, "raman_active": true, "kinetic_energy": "Na 91%"}, {"frequency_cm-1": 224, "symmetry": "Au (∥ b)", "relative_intensity": 0, "raman_active": false, "kinetic_energy": "Na 85%"}, {"frequency_cm-1": 227, "symmetry": "Bu (⊥ b)", "relative_intensity": 2, "raman_active": false, "kinetic_energy": "Na 88%"}, {"frequency_cm-1": 227, "symmetry": "Bg", "relative_intensity": null, "raman_active": true, "kinetic_energy": "Na 89%"}, {"frequency_cm-1": 239, "symmetry": "Bu (⊥ b)", "relative_intensity": 5, "raman_active": false, "kinetic_energy": "Na 63%, O 23%"}, {"frequency_cm-1": 245, "symmetry": "Ag", "relative_intensity": null, "raman_active": true, "kinetic_energy": "Na 60%, O 39%"}, {"frequency_cm-1": 245, "symmetry": "Bg", "relative_intensity": null, "raman_active": true, "kinetic_energy": "O 59%, Na 39%"}, {"frequency_cm-1": 264, "symmetry": "Au (∥ b)", "relative_intensity": 6, "raman_active": false, "kinetic_energy": "Na 75%, O 18%"}, {"frequency_cm-1": 264, "symmetry": "Bu (⊥ b)", "relative_intensity": 15, "raman_active": false, "kinetic_energy": "Na 82%"}, {"frequency_cm-1": 269, "symmetry": "Bg", "relative_intensity": null, "raman_active": true, "kinetic_energy": "Na 69%, O 31%"}, {"frequency_cm-1": 272, "symmetry": "Ag", "relative_intensity": null, "raman_active": true, "kinetic_energy": "Na 74%, O 26%"}, {"frequency_cm-1": 278, "symmetry": "Au (∥ b)", "relative_intensity": 0, "raman_active": false, "kinetic_energy": "Na 57%, O 43%"}, {"frequency_cm-1": 278, "symmetry": "Bg", "relative_intensity": null, "raman_active": true, "kinetic_energy": "Na 62%, O 35%"}, {"frequency_cm-1": 278, "symmetry": "Ag", "relative_intensity": null, "raman_active": true, "kinetic_energy": "Na 75%, O 20%"}, {"frequency_cm-1": 282, "symmetry": "Bu (⊥ b)", "relative_intensity": 2, "raman_active": false, "kinetic_energy": "Na 51%, O 47%"}, {"frequency_cm-1": 302, "symmetry": "Bg", "relative_intensity": null, "raman_active": true, "kinetic_energy": "Na 84%"}, {"frequency_cm-1": 305, "symmetry": "Au (∥ b)", "relative_intensity": 0, "raman_active": false, "kinetic_energy": "O 72%, Na 28%", "motion": "turns TaO₅ groups"}, {"frequency_cm-1": 308, "symmetry": "Ag", "relative_intensity": null, "raman_active": true, "kinetic_energy": "O 50%, Na 50%"}, {"frequency_cm-1": 310, "symmetry": "Bu (⊥ b)", "relative_intensity": 22, "raman_active": false, "kinetic_energy": "Na 80%, O 17%"}, {"frequency_cm-1": 331, "symmetry": "Bu (⊥ b)", "relative_intensity": 6, "raman_active": false, "kinetic_energy": "O 91%", "motion": "bends TaO₅ groups"}, {"frequency_cm-1": 344, "symmetry": "Bg", "relative_intensity": null, "raman_active": true, "kinetic_energy": "O 72%, Na 25%", "motion": "bends TaO₅ groups"}, {"frequency_cm-1": 346, "symmetry": "Au (∥ b)", "relative_intensity": 39, "raman_active": false, "kinetic_energy": "O 82%", "motion": "bends TaO₅ groups"}, {"frequency_cm-1": 359, "symmetry": "Bu (⊥ b)", "relative_intensity": 97, "raman_active": false, "kinetic_energy": "O 67%, Na 18%, Ta 15%", "motion": "bends TaO₅ groups"}, {"frequency_cm-1": 370, "symmetry": "Ag", "relative_intensity": null, "raman_active": true, "kinetic_energy": "O 89%", "motion": "bends TaO₅ groups"}, {"frequency_cm-1": 374, "symmetry": "Bg", "relative_intensity": null, "raman_active": true, "kinetic_energy": "O 83%", "motion": "bends TaO₅ groups"}, {"frequency_cm-1": 391, "symmetry": "Bu (⊥ b)", "relative_intensity": 59, "raman_active": false, "kinetic_energy": "O 82%", "motion": "bends TaO₅ groups"}, {"frequency_cm-1": 408, "symmetry": "Bg", "relative_intensity": null, "raman_active": true, "kinetic_energy": "O 88%", "motion": "bends TaO₅ groups"}, {"frequency_cm-1": 408, "symmetry": "Bu (⊥ b)", "relative_intensity": 23, "raman_active": false, "kinetic_energy": "O 94%", "motion": "bends TaO₅ groups"}, {"frequency_cm-1": 443, "symmetry": "Bg", "relative_intensity": null, "raman_active": true, "kinetic_energy": "O 91%", "motion": "bends TaO₅ groups"}, {"frequency_cm-1": 472, "symmetry": "Ag", "relative_intensity": null, "raman_active": true, "kinetic_energy": "O 99%", "motion": "bends TaO₅ groups"}, {"frequency_cm-1": 489, "symmetry": "Bu (⊥ b)", "relative_intensity": 59, "raman_active": false, "kinetic_energy": "O 97%", "motion": "stretches Ta–O antisymmetrically"}, {"frequency_cm-1": 489, "symmetry": "Au (∥ b)", "relative_intensity": 3, "raman_active": false, "kinetic_energy": "O 93%", "motion": "bends TaO₅ groups"}, {"frequency_cm-1": 520, "symmetry": "Bg", "relative_intensity": null, "raman_active": true, "kinetic_energy": "O 92%", "motion": "stretches Ta–O antisymmetrically"}, {"frequency_cm-1": 541, "symmetry": "Ag", "relative_intensity": null, "raman_active": true, "kinetic_energy": "O 99%", "motion": "stretches Ta–O antisymmetrically"}, {"frequency_cm-1": 541, "symmetry": "Au (∥ b)", "relative_intensity": 0, "raman_active": false, "kinetic_energy": "O 99%", "motion": "stretches Ta–O antisymmetrically"}, {"frequency_cm-1": 603, "symmetry": "Bu (⊥ b)", "relative_intensity": 100, "raman_active": false, "kinetic_energy": "O 90%", "motion": "stretches Ta–O antisymmetrically"}, {"frequency_cm-1": 644, "symmetry": "Ag", "relative_intensity": null, "raman_active": true, "kinetic_energy": "O 90%", "motion": "stretches Ta–O antisymmetrically"}, {"frequency_cm-1": 656, "symmetry": "Au (∥ b)", "relative_intensity": 77, "raman_active": false, "kinetic_energy": "O 89%", "motion": "stretches Ta–O antisymmetrically"}, {"frequency_cm-1": 678, "symmetry": "Bg", "relative_intensity": null, "raman_active": true, "kinetic_energy": "O 89%", "motion": "stretches Ta–O antisymmetrically"}, {"frequency_cm-1": 761, "symmetry": "Au (∥ b)", "relative_intensity": 1, "raman_active": false, "kinetic_energy": "O 99%", "motion": "stretches Ta–O symmetrically"}, {"frequency_cm-1": 764, "symmetry": "Ag", "relative_intensity": null, "raman_active": true, "kinetic_energy": "O 100%", "motion": "stretches Ta–O symmetrically"}]}, "structure": {"cell": {"a": 6.264, "b": 10.199, "c": 9.984, "beta": 106.72}, "sites": [["Na", "4e", 0, 0.1699, 0.25], ["Na", "8f", 0.166, 0.3413, 0.0786], ["Na", "8f", 0.1705, 0.1147, 0.5492], ["Ta", "4e", 0, 0.5922, 0.25], ["O", "4e", 0, 0.4067, 0.25], ["O", "8f", 0.1318, 0.3286, 0.6182], ["O", "8f", 0.2033, 0.1068, 0.1047]], "relaxed_in": "r²SCAN", "starting_structure": "a calculated one from the Materials Project"}, "ground_state": {"method": "r²SCAN", "program": "our DFT code", "energy_above_hull_meV_per_atom": 0, "magnetic_order": "none"}, "notes_on_the_results": {"notes": ["The second strongest line, at 359 cm⁻¹, is 97% as strong as the strongest, so a small error could make them change places.", "The Born charges, as means over directions and each element's atoms, are 1.02 for Na, 4.15 for Ta and −1.85 for O. A line's dipole needn't follow from the mean Born charges, since their principal values run from 3.00 to 5.55 for Ta and from −3.25 to −0.94 for O.", "The remaining notes are on the crystal's structure and ground state.", "An estimate puts this formula's other structure higher. It rests on a stored DFT result in ABINIT's r²SCAN, shifted by a fit to the scale of our DFT code's r²SCAN. Only the shift depends on a structure that a learned potential relaxed."]}, "run_times": {"this_property": ["Our DFT code, r²SCAN DFPT Γ-point phonons, permittivity and Born charges with their ground state (22 atoms, 45 k-points, further k-points of its own for the field's response): 58 s on 16 vCPUs (AMD EPYC)."]}}